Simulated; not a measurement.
{"formula": "Ce3Ga3Ge2O10S3", "space_group": "C2", "property": "the gap in a hybrid made for molecules, with unscreened exchange at long range", "method": {"name": "a long-range corrected hybrid, starting from the crystal as relaxed in r²SCAN", "program": "dft", "settings": {"hybrid": "LC-wPBE"}, "run_in": "LC-ωPBE", "as_run": ["The DFT code calculated the crystal as relaxed in r²SCAN, with no atom moved and in its magnetic order, in LC-ωPBE, which has no exact exchange at short range and 100% at long range, on PBE."], "in_general": "CAM-B3LYP (Yanai et al., 2004) and LC-ωPBE (Vydrov and Scuseria, 2006) lack a crystal's screening. Spin–orbit coupling and zero-point motion are left out. Allowing for those, in our tests CAM-B3LYP's gaps were 1 to 3 eV too wide in semiconductors and main-group oxides, and LC-ωPBE's 4 to 5, reaching 5 and 7 with partly filled d shells. CAM-B3LYP was within about 1 eV in alkali halides and alkaline-earth fluorides. The DFT code gives the levels and the moments. Our own scripts find the band edges, taking levels between the k-mesh's points from a like hybrid of shorter range.", "caveats": ["The starting structure is from Yan et al., Dalton Transactions, 2025, doi:10.1039/d5dt01100k."]}, "notes": ["The DFT code calculated the crystal as relaxed in r²SCAN, with no atom moved and in its magnetic order, in LC-ωPBE, which has no exact exchange at short range and 100% at long range, on PBE."], "structure": {"cell": {"a": 22.955, "b": 10.11, "c": 14.842, "beta": 130.25}, "sites": [["Ce", "4c", 0.0085, 0, 0.1332], ["Ce", "4c", 0.0139, 0.0047, 0.639], ["Ce", "4c", 0.1777, 0.4421, 0.8019], ["Ce", "4c", 0.1798, 0.4254, 0.3051], ["Ce", "4c", 0.1895, 0.4665, 0.5643], ["Ce", "4c", 0.1928, 0.4664, 0.0674], ["Ga", "2a", 0, 0.4446, 0], ["Ga", "2b", 0, 0.4416, 0.5], ["Ga", "4c", 0.0003, 0.4436, 0.2487], ["Ga", "4c", 0.0938, 0.7283, 0.5925], ["Ga", "4c", 0.0941, 0.7288, 0.3429], ["Ga", "4c", 0.0955, 0.7275, 0.0964], ["Ga", "4c", 0.0952, 0.7277, 0.8473], ["Ge", "4c", 0.1658, 0.1326, 0.4107], ["Ge", "4c", 0.1667, 0.1334, 0.6713], ["Ge", "4c", 0.1666, 0.1352, 0.1737], ["Ge", "4c", 0.1669, 0.1355, 0.9094], ["O", "2a", 0, 0.8078, 0], ["O", "2b", 0, 0.8125, 0.5], ["O", "4c", 0.0009, 0.8102, 0.7522], ["O", "4c", 0.0781, 0.0579, 0.3414], ["O", "4c", 0.0794, 0.0607, 0.5579], ["O", "4c", 0.0805, 0.0567, 0.068], ["O", "4c", 0.0815, 0.0588, 0.8514], ["O", "4c", 0.0873, 0.5451, 0.5848], ["O", "4c", 0.0878, 0.545, 0.8411], ["O", "4c", 0.0888, 0.5447, 0.0901], ["O", "4c", 0.0886, 0.5454, 0.3371], ["O", "4c", 0.163, 0.1106, 0.7867], ["O", "4c", 0.1704, 0.2991, 0.4438], ["O", "4c", 0.1718, 0.1554, 0.2977], ["O", "4c", 0.1716, 0.3013, 0.1498], ["O", "4c", 0.1731, 0.3026, 0.661], ["O", "4c", 0.1729, 0.3041, 0.9336], ["O", "4c", 0.2461, 0.0367, 0.512], ["O", "4c", 0.248, 0.0419, 0.7281], ["O", "4c", 0.2478, 0.0428, 0.233], ["O", "4c", 0.2485, 0.0455, 0.0157], ["S", "4c", 0.0081, 0.3158, 0.1323], ["S", "4c", 0.0097, 0.3175, 0.6356], ["S", "4c", 0.1537, 0.8087, 0.2788], ["S", "4c", 0.1552, 0.7939, 0.7801], ["S", "4c", 0.16, 0.7824, 0.5341], ["S", "4c", 0.1638, 0.7797, 0.0399]], "relaxed_in": "r²SCAN", "starting_structure": "a measured one, from a paper's table"}, "values": {"band_gap_by_LC-ωPBE_in_eV": 8.93}, "notes_on_the_results": {"notes": ["Band gap (LC-ωPBE): 8.93 eV, direct, at Γ. Both edges belong to the majority spin. r²SCAN's own gap is 0.77 eV, and direct, at a point near k = (0.83, 0, 0). Here k is in the reciprocal axes of the conventional cell.", "Moments in LC-ωPBE: Ce1 0.93 (0.93 before), Ce2 0.93 (0.94 before), Ce4 0.94 (0.94 before), Ce3 0.93 (0.94 before), Ce5 0.93 (0.93 before), Ce6 0.93 (0.93 before) μB, with a net moment of 3.00 μB per formula unit."]}, "run_times": {"this_calculation": ["LC-ωPBE single point, with its SCF unconverged (84 atoms, 4 k-points, spin-polarised): 6.8 min on 32 vCPUs (AMD EPYC).", "LC-ωPBE single point, 2 runs (84 atoms, 4 k-points, spin-polarised): 84 min to 1.8 h each on 32 vCPUs (AMD EPYC).", "The DFT code, double-range-separated hybrid single point with band energies, with its SCF unconverged, 2 runs (84 atoms, 4 k-points, bands at 2 k-points, spin-polarised): 17 to 35 min each on 32 vCPUs (Intel Xeon).", "PBEsol+U single point, 2 runs (84 atoms, 3 k-points, spin-polarised): 2.9 to 18 min each on 16 vCPUs.", "PBEsol+U search for the lowest filling of the orbitals (84 atoms, 3 k-points, spin-polarised, light settings): 30 min on 16 vCPUs (Intel Xeon).", "The DFT code, double-range-separated hybrid single point with band energies (84 atoms, 4 k-points, bands at 2 k-points, spin-polarised): 2.7 h on 32 vCPUs (AMD EPYC).", "Together these used 235 vCPU-hours."]}}